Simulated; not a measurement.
{"formula": "Ta2V3Ge", "space_group": "R-3m", "property": "optical response and colour of a metal", "method": {"name": "r²SCAN", "program": "dft", "known_error": "In our tests on 21 metals, its reflectance near 633 nm missed the measured one by 4 percentage points in the median, but by 19 to 28 in copper, TiN and AuAl₂, and in an earlier test by 38 in VN."}, "notes": ["The spectrum is that of independent particles, without local fields or spin–orbit coupling. The free electrons' damping isn't calculated, but taken as 0.1 eV. The transitions between bands are smeared by 0.1 eV, and their lifetimes, which would smooth peaks and dips, are left out.", "A reflectance is a flat surface's at normal incidence, and the colour is that of its mirror reflection in daylight. They and ε are means over polarisations. The film is free-standing and has that mean ε, and the sunlight is AM1.5G. The sphere is far smaller than the wavelength, and a value for a range is a mean over photon energy. The dip is the lowest clear local minimum from 390 to 750 nm, and its place is only rough.", "The lowest plasmon is taken as the first energy at which ε₁ rises through zero with an ε₂ under 2, or under 5 if that zero is sharp. The strongest peak of energy loss can lie far higher. Over 8 eV ε₁ often grazes zero, so the plasmon can be many eV wide, and another zero could have counted. Its energy hasn't been tested against measurement."], "caution": "The crystal's structure or ground state is in some doubt; see the notes after the results.", "structure": {"cell": {"a": 4.958, "c": 12.636}, "sites": [["Ta", "6c", 0, 0, 0.3747], ["V", "9d", 0.5, 0, 0.5], ["Ge", "3a", 0, 0, 0]], "relaxed_in": "r²SCAN", "starting_structure": "a calculated one from the Alexandria database"}, "values": {"unscreened_plasma_energy_of_free_electrons_eV": 3.27, "least_unscreened_plasma_energy_over_polarisations_eV": 3.21, "polarisation_of_plasmon_and_onset": "none, as they are those of the mean ε", "lowest_plasmon_eV": 20.54, "interband_onset_eV": null, "reflectance_percent": {"450 nm": 54, "550 nm": 60, "633 nm": 57, "650 nm": 56}, "permittivity_at_633_nm": {"ε1": 4.5, "ε2": 28}, "dip_in_reflectance": {"wavelength_nm": 700, "reflectance_percent": 55}, "interband_ε2": {"0.5 eV": 131, "0.75 eV": 61, "1 eV": 33, "1.25 eV": 32, "1.5 eV": 28, "2 eV": 29, "3 eV": 17, "5 eV": 13}, "colour_CIELAB": {"L*": 81, "a*": -3, "b*": 5, "C*": 6}, "sunlight_absorbed_by_an_opaque_piece_percent": 39, "daylight_through_a_10_nm_film_percent": 16, "width_of_hyperbolic_range_eV": 0.0, "absorption_of_a_small_sphere_in_water_um2_per_um3": {"400 to 700 nm": 12, "700 to 1350 nm": 4.7}, "mean_interband_ε2_from_800_to_2500_nm": 50}, "ground_state": {"method": "r²SCAN", "program": "dft", "energy_above_hull_meV_per_atom": 31, "magnetic_order": "none"}, "notes_on_the_results": {"notes": ["The free electrons' plasma energy is 3.27 eV (3.2 across c and 3.4 along c). The mean ε₁ first rises through zero at 1.25 eV, but with an ε₂ of 32 that is too damped to count as a plasmon. The lowest zero that is sharp, or has little loss, is the plasmon at 20.54 eV.", "The mean ε₂ of the transitions between bands is already over 1 at 0.3 eV, the lowest energy that is looked at, so no onset is given. A clear window, in which it stays under 1 just above the plasmon, is looked for only where the plasmon lies under 5 eV.", "At 633 nm, depending on the polarisation, it reflects 58% across c and 55% along c, a contrast of 3 points.", "The absorption of a small sphere of it in water has no strong, clear peak between 0.5 and 5 eV, but rises to 41 μm² per μm³ by 5 eV. The sphere's plasmon needs ε₁ near −3.5 and a small ε₂.", "From 4.02 eV to 4.56 eV, ε₁ is negative for one polarisation and positive for another, and that is the widest of several such stretches. But to count as hyperbolic it has to be larger in size than ε₂ in both, and no such range is 0.05 eV wide. Within that stretch it comes nearest at 4.28 eV, where ε is −1.7 + 14i across c and 0.44 + 13i along c.", "The remaining notes are on the crystal's structure and ground state.", "Another structure of this formula, one from the Materials Project in space group P6_3/mmc, lies 14 meV per atom below the crystal."]}, "run_times": {"this_property": ["r²SCAN single point with independent-particle optics (6 atoms, 9×9×9 k-mesh, 93 bands, k·p interpolation between the k-points): 64 s on 4 vCPUs (Intel Xeon)."]}}